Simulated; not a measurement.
{"formula": "HoIrIn", "space_group": "P-62m", "property": "surface energy and work function", "of": {"face": "(1 1 -2 1)", "terminations": ["IrIn, with Ho at 0.49 Å beneath it as cut", "2 Ir, with 2 Ho at 0.26 Å beneath it as cut"]}, "method": {"name": "r²SCAN on a slab", "program": "our DFT code", "known_error": "In our r²SCAN tests, work functions were 0.2 eV too low on average and up to 0.7 (37 faces of 16 crystals), and five elements' mean surface energies within 21% of measurement; compounds' are untested."}, "notes": ["The surface stress is rough: in our test on one face of a metal, it went from 0.8 to 1.9 N/m with the mesh and the thickness.", "The cut breaks 12.9 Ho–In (3.19 to 3.29 Å), 10.1 Ho–Ir (2.99 to 3.02 Å), 7.2 Ir–In (2.74 to 2.81 Å) and 2.9 In–In (3.31 Å) bonds per nm², for the two new faces together.", "The slab's two sides differ, so its energy and stress are their means, and any pair of numbers is in the order of the terminations.", "The slab is bare and stoichiometric. A learned potential (PET-OMat) chose its cut and starting positions, from which r²SCAN relaxed it, with its middle held. A reconstruction may have been missed, and no other thickness was tried.", "The values leave out spin–orbit coupling.", "The remaining notes are on the crystal's structure and ground state.", "Ho is calculated as trivalent, with its 4f electrons held in the core, so their moment and levels are left out. Its PAW file is pslibrary's, regenerated with an added f projector that was set by agreement with VASP.", "The ground state's values with spin–orbit coupling are our DFT code's without it, plus the changes that VASP finds in r²SCAN, since our DFT code can't add it with our PAW files that hold 4f electrons in the core."], "values": {"mean_surface_energy_J_per_m2": 1.22, "work_function_eV": [3.97, 3.8], "mean_tensile_surface_stress_averaged_over_directions_N_per_m": 1.3, "outer_atoms_move_out_from_slab_middle_A": [{"Ir": -0.12, "In": 0.09}, {"Ir": -0.31}]}, "structure": {"cell": {"a": 7.432, "c": 3.932}, "sites": [["Ho", "3f", 0.4057, 0, 0], ["Ir", "1a", 0, 0, 0], ["Ir", "2d", "1/3", "2/3", 0.5], ["In", "3g", 0.7432, 0, 0.5]], "relaxed_in": "r²SCAN", "starting_structure": "a calculated one from the Materials Project", "slab": {"atoms": 36, "thickness_A": 10.8, "surface_cell": {"a": 8.41, "b": 8.41, "gamma": 99.9}}}, "ground_state": {"method": "r²SCAN", "program": "our DFT code", "energy_above_hull_meV_per_atom": 0, "magnetic_order_without_4f_moments": "none"}, "run_times": {"this_property": ["The learned potential PET-OMat, first guess at the structure, which DFT may not use (9 atoms): 7 s on 4 vCPUs (AMD EPYC).", "The learned potential PET-OMat, screening and relaxations of candidate slabs, 3 runs (at most 112 atoms): from 30 s (1 face) to 4.0 min (11 faces) on 16 vCPUs (AMD EPYC), summing to 5.5 min.", "Our DFT code, r²SCAN relaxation in a fixed cell, 3 runs (cell with vacuum, 5 steps): from 30 s (18 atoms, 50 k-points) to 73 s (36 atoms, 25 k-points) on 16 vCPUs (AMD EPYC), summing to 2.2 min.", "Our DFT code, r²SCAN single point, 3 runs (cell with vacuum): from 35 s (27 atoms, 64 k-points) to 67 s (36 atoms, 49 k-points) on 16 vCPUs (AMD EPYC), summing to 2.4 min.", "Our DFT code, r²SCAN single point, 3 runs (9 atoms): from 37 s (1,088 k-points) to 2.3 min (1,232 k-points) on 4 vCPUs (AMD EPYC), summing to 5.3 min.", "Together these used 3.1 vCPU-hours.", "These runs were for 3 cuts of its faces together."]}}